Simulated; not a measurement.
{"formula": "SeO2", "space_group": "P4_2/mbc", "property": "relaxed structure and formation energy", "method": {"name": "r²SCAN+rVV10", "program": "dft", "known_error": "On crystals of molecules or chains in our tests, it missed measured formation enthalpies by 0.07 eV per atom and volumes by 3% on average. Its competing phases and elements may have used one too. Put on one zero, their energies agreed within 0.13 meV per atom in nine of ten, but about one magnetic run in fifty ended in another state."}, "notes": ["The hull is built from a list of measured and predicted phases of these elements, in the same method. Most of those were relaxed by a learned potential and then loosely by DFT, which in a few left the potential's cell as it was.", "A label such as O1 counts that element's sites, in the structure's order.", "The formation energy is relative to trigonal Se and O₂ molecules.", "The gap in r²SCAN+rVV10 is typically 20 to 30% too narrow, by our tests."], "structure": {"cell": {"a": 8.283, "c": 5.065}, "sites": [["Se", "8h", 0.1352, 0.207, 0], ["O", "8g", 0.3622, 0.8622, 0.25], ["O", "8h", 0.0586, 0.8278, 0]], "relaxed_in": "r²SCAN+rVV10", "before_relaxation": {"source": "a calculated one from the Materials Project", "space_group": "Pbam", "cell": {"a": 8.676, "b": 8.773, "c": 5.208}, "sites": [["Se", "4g", 0.1227, 0.2133, 0], ["Se", "4h", 0.2188, 0.8644, 0.5], ["O", "4g", 0.0651, 0.8171, 0], ["O", "4h", 0.1791, 0.0477, 0.5], ["O", "8i", 0.1301, 0.3605, 0.2502]]}}, "values": {"formation_energy_eV_per_atom": -0.753, "energy_above_hull_meV_per_atom": 0, "cohesive_energy_eV_per_atom": 3.55, "band_gap_eV": 4.03, "gap_is_direct": false, "least_direct_gap_eV": 4.27, "density_g_per_cm3": 4.24, "volume_Å3_per_atom": 14.48, "magnetic_order": "none", "dimensions_of_bonding": 1, "is_polar": false, "nearest_neighbours_Å": {"Se–O": 1.63}, "neighbours": {"Se": "3 O (1 at 1.63 and 2 at 1.80 Å) [SeO₃ trigonal pyramid]", "O1": "2 Se at 1.80 Å (121° apart)", "O2": "1 Se at 1.63 Å"}, "lowest_mixture_of_other_formulas": [{"formula": "Se4O9", "space_group": "R-3", "share_of_atoms": 0.963, "formation_energy_eV_per_atom": -0.577, "structure_is_by_analogy": true}, {"formula": "Se", "share_of_atoms": 0.037}], "energy_above_that_mixture_meV_per_atom": -198}, "measured": ["Measured at 286 K: a = 8.362 Å and c = 5.061 Å (Ståhl et al., Zeitschrift für Kristallographie 202, 99, 1992; COD 9008418). The relaxed volume is 1.8% smaller. In the measured cell, the relaxed fractional coordinates put every atom within 0.03 Å of its measured place.", "The measured enthalpy of formation is −0.778 eV per atom, at room temperature, taken here to be of the form with space group P4_2/mbc (quoted by Friedrich et al., arXiv:1811.08952, 2018).", "A measured enthalpy of formation is usually for about 298 K, and from the elements in their standard states. It includes zero-point motion and the heat that the compound and its elements take up from 0 K, which a calculated formation energy leaves out.", "Measured: density 4.161 g/cm³ (downeyite, X-ray).", "Measured: density 4.161 g/cm³ (selenolite, tetragonal, 299 K, X-ray diffraction).", "Measured: formation enthalpy -225.39 kJ/mol, or -0.77867 eV/atom (298.15 K, weighted mean of three determinations, combustion calorimetry).", "Measured: formation enthalpy -226 kJ/mol.", "Measured: formation enthalpy -225.4 kJ/mol (tetragonal, 298.15 K).", "Measured: volume 14.58 Å³/atom (139 K, diffraction).", "Measured: volume 14.65 Å³/atom (173 K, diffraction)."], "notes_on_the_results": {"notes": ["DFT reaches this structure both by itself and after a learned potential has taken the relaxation's first steps. No distortion of lower symmetry was looked for, except any that an order of spins or orbitals brings, so the crystal may be unstable against one.", "The crystal's relaxation began in space group Pbam with 24 atoms in the primitive cell, and ended within 0.03 Å of the higher symmetry of space group P4_2/mbc.", "Through its 3 O, Se shares corners with 2 Se (Se–O–Se 121°).", "The strongest bonds, judged by their lengths, form chains, and the shortest contact between those is Se–O at 2.73 Å.", "Another structure of this formula, one from the Materials Project in space group Pmc2_1, lies 4 meV per atom above the crystal, which counts as a tie, and its volume is about 4% smaller.", "The relaxed crystal is itself among the listed phases, one from the Materials Project, and the Materials Project or the COD lists a sample in its space group.", "No moments survive from a start with parallel spins.", "The band gap is indirect, from Z to M. The least direct gap lies at Z."]}, "run_times": {"relaxation_and_ground_state": ["r²SCAN+rVV10 single point, 2 runs (24 atoms, 24 k-points, spin-polarised): 20 to 22 s each on 4 vCPUs (AMD EPYC).", "r²SCAN+rVV10 relaxation, 4 runs (24 atoms): from 9 s (16 k-points, 7 steps) to 14 s (24 k-points, 10 steps) on 16 vCPUs (AMD EPYC), summing to 42 s.", "r²SCAN+rVV10 single point with band energies, 2 runs (24 atoms, 24 k-points): 7 s (bands at 18 k-points) and 9 s (bands at 38 k-points) on 16 vCPUs (AMD EPYC).", "Together these used 18 vCPU-minutes."]}}